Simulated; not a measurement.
{"formula": "CaAuScSe3", "space_group": "P2_1/m", "property": "Seebeck coefficient against doping and temperature", "of": {"carriers": "holes"}, "method": {"name": "Boltzmann equation at a constant relaxation time, on r²SCAN's bands with spin–orbit coupling", "program": "The DFT code and BoltzTraP2 26.3.1", "known_error": "In our tests on six undoped semimetals at 300 K, it had the wrong sign in four, and missed the measured coefficients by 9 to 177 μV/K. In later tests with the DFT code on ScAs and WSi₂, whose bands overlap by over 1 eV, it had the right signs, and missed their small coefficients by up to 7 μV/K. In our tests on 18 doped crystals with gaps under 1 eV in r²SCAN, it missed 76 measured coefficients by 24 μV/K in the median, and nine in ten by under 100. Our checks add no k-points between the lines that a note describes, so a value can occasionally be off by several times what they show, above all where many bands cross near an edge, as in a supercell."}, "notes": ["The undoped values hang on the gap, and the coefficient above all on the assumption that electrons and holes have the same relaxation time.", "Each mass is that of one parabolic band with as many holes and the same conductivity or Seebeck coefficient. Those are of the holes alone, and count the undoped crystal's own among them. The Seebeck mass is null where no such band was found.", "While one sign of carrier conducts, the coefficient depends on how the relaxation time changes with energy, and not on its length. The second set of values has scattering in proportion to the density of states, which in doped crystals missed measurements by more, nearly always falling short, and sometimes had the wrong sign.", "Doping only moves the Fermi level in the static crystal's bands, which is crude at 10²¹ per cm³. Phonon drag and polarons are left out, and whether the crystal can be so doped or so heated isn't calculated."], "caution": "Some of these results are doubtful; see the notes after them.", "values": {"net_doping_per_cm3": [1e+18, 1e+19, 1e+20, 1e+21], "seebeck_coefficient_microvolt_per_K": {"300 K": [36, 75, 92, 2], "600 K": [17, 29, 91, 11], "900 K": [4, 10, 56, 27]}, "seebeck_coefficient_with_scattering_by_density_of_states_microvolt_per_K": {"300 K": [54, 72, 65, -29], "600 K": [20, 28, 71, -31], "900 K": [0, 5, 38, -21]}, "seebeck_coefficient_by_axis_microvolt_per_K": {"best conducting": {"300 K": [77, 109, 99, 1], "600 K": [70, 79, 114, 9], "900 K": [62, 66, 94, 27]}, "second": {"300 K": [-16, 31, 80, 2], "600 K": [-55, -43, 51, 5], "900 K": [-71, -65, -9, 14]}, "third": {"300 K": [-41, -16, 63, 62], "600 K": [-38, -32, 18, 110], "900 K": [-45, -42, -7, 135]}}, "conductivity_over_relaxation_time_1e18_per_ohm_m_s": {"300 K": [2.0, 2.1, 6.4, 27], "600 K": [5.2, 5.2, 7.1, 26], "900 K": [8.1, 8.2, 9.0, 24]}, "conductivity_over_relaxation_time_by_axis_1e18_per_ohm_m_s": {"best conducting": {"300 K": [3.4, 3.8, 13, 56], "600 K": [8.8, 9.1, 14, 53], "900 K": [14, 14, 17, 50]}, "second": {"300 K": [2.2, 2.3, 5.8, 24], "600 K": [6.0, 5.9, 6.6, 22], "900 K": [9.8, 9.7, 9.2, 20]}, "third": {"300 K": [0.35, 0.35, 0.7, 1.6], "600 K": [0.69, 0.69, 0.72, 2.0], "900 K": [0.93, 0.92, 0.89, 2.4]}}, "undoped_seebeck_coefficient_microvolt_per_K": {"300 K": 31, "600 K": 16, "900 K": 4}, "undoped_seebeck_coefficient_with_scattering_by_density_of_states_microvolt_per_K": {"300 K": 51, "600 K": 19, "900 K": 0}, "undoped_seebeck_coefficient_by_axis_microvolt_per_K": {"best conducting": {"300 K": 73, "600 K": 69, "900 K": 61}, "second": {"300 K": -21, "600 K": -56, "900 K": -71}, "third": {"300 K": -44, "600 K": -38, "900 K": -45}}, "undoped_conductivity_over_relaxation_time_1e18_per_ohm_m_s": {"300 K": 2.0, "600 K": 5.1, "900 K": 8.1}, "undoped_conductivity_over_relaxation_time_by_axis_1e18_per_ohm_m_s": {"best conducting": {"300 K": 3.4, "600 K": 8.8, "900 K": 14}, "second": {"300 K": 2.2, "600 K": 6.0, "900 K": 9.8}, "third": {"300 K": 0.36, "600 K": 0.69, "900 K": 0.93}}, "undoped_carriers_of_each_sign_per_cm3": {"300 K": 1.5e+19, "600 K": 5e+19, "900 K": 9.1e+19}, "fermi_level_below_the_valence_band_top_eV": {"300 K": [0.0, 0.01, 0.08, 0.41], "600 K": [0.01, 0.01, 0.07, 0.4], "900 K": [0.01, 0.01, 0.06, 0.38]}, "conductivity_mass_in_electron_masses": {"300 K": [0.36, 0.37, 0.44, 1.0], "600 K": [0.48, 0.48, 0.52, 1.1], "900 K": [0.59, 0.59, 0.62, 1.2]}, "seebeck_mass_in_electron_masses": {"300 K": [0.77, 0.77, 0.75, null], "600 K": [0.71, 0.71, 0.68, 0.18], "900 K": [0.64, 0.64, 0.62, 0.31]}, "highest_power_factor_over_relaxation_time_1e10_W_per_m_K2_s": {"300 K": 5.7, "600 K": 7.9, "900 K": 7.8}, "doping_at_that_power_factor_per_cm3": {"300 K": 8e+19, "600 K": 2e+20, "900 K": 3e+20}, "seebeck_coefficient_at_that_power_factor_microvolt_per_K": {"300 K": 104, "600 K": 87, "900 K": 75}, "gap_of_these_bands_eV": 0.02}, "structure": {"cell": {"a": 7.715, "b": 3.94, "c": 9.341, "beta": 105.38}, "sites": [["Ca", "2e", 0.2281, 0.25, 0.2703], ["Au", "2e", 0.1217, 0.25, 0.5788], ["Sc", "2e", 0.681, 0.25, 0.1708], ["Se", "2e", 0.0761, 0.25, 0.8459], ["Se", "2e", 0.5756, 0.25, 0.8668], ["Se", "2e", 0.6777, 0.25, 0.4679]], "relaxed_in": "r²SCAN", "starting_structure": "a calculated one from the Open Quantum Materials Database"}, "ground_state": {"method": "r²SCAN", "program": "dft", "energy_above_hull_meV_per_atom": 84, "magnetic_order": "none"}, "notes_on_the_results": {"notes": ["The undoped crystal's own electrons and holes change the coefficient by 10 μV/K or more up to 10¹⁹ per cm³ at 300 K, up to 10²⁰ at 600 K and up to 10²⁰ at 900 K, and the second set's often at heavier doping and lower temperature too. Those values hang on the gap, and on giving electrons and holes the same relaxation time. r²SCAN usually makes a gap too narrow. HSE06 gives these bands a gap of 0.18 eV.", "The bands have a gap of 0.02 eV, against a gap or overlap of under 0.05 eV without spin–orbit coupling. A narrow gap or an overlap can change much with the method, and these results with it.", "Within 0.3 eV of their top, the valence bands have maxima at a point near k = (0.08, 0, −0.23) (2 valleys). Here k is in the reciprocal axes of the conventional cell. Valleys with a barrier of under 15 meV between them count as one. Where two bands cross, the interpolation can make the crossing look like a valley.", "The sums count the calculated bands' states within 1.2 eV of the band edges, with BoltzTraP2's limit on the Fermi function's argument (fd._FD_XMAX) set to 60. For the second set, our script finds the mean squared velocity at each energy in bins of 0.005 meV, on up to eight randomly shifted k-meshes.", "BoltzTraP2 interpolated the bands from 944 k-points that symmetry leaves distinct, and misses further points near the edges by about 1 meV. The crystal's lattice planes lie up to 9.0 Å apart, so each k-point near a band edge was put on a line of 16 across the zone, at right angles to those planes. As a check, the sums were repeated with lines of half as many, and with a Fourier series that is smoother from one line to the next, and on a coarser mesh of the interpolated bands, each time with other random shifts. That changes the given tables of Seebeck coefficients and conductivities by 2% or less, with a coefficient's size taken as at least 86 μV/K and at most 500.", "If the real crystal has a gap, even HSE06 may leave it too narrow or closed, since the structure was relaxed without one, which can move the bonds that set it.", "The values without an axis are for grains of all orientations side by side. In so low a symmetry the axes are the conductivity's principal ones, which are found anew at each doping and temperature. It can conduct under 5% as well along the third as it does at best, so the coefficient there is of little use, and a few carriers of the other sign can set it.", "The highest power factor is sought among the dopings of 10¹⁷ to 10²¹ per cm³ that give the coefficient the carriers' own sign, and leave the Fermi level within 0.5 eV of the gap. At 600 and 900 K its coefficient is under 100 μV/K in size, so the carriers' own conduction of heat would leave a poor thermoelectric.", "The remaining notes are on the crystal's structure and ground state.", "The ground state's bands, in r²SCAN, touch or overlap only slightly, and that functional can close a real gap."]}, "run_times": {"this_property": ["r²SCAN+SOC single point with band energies, 4 runs (12 atoms, 192 k-points): from 26 s (bands at 50 k-points) to 2.9 min (bands at 175 k-points) on 16 vCPUs, summing to 7.7 min.", "r²SCAN+SOC single point with band energies, 3 runs (12 atoms, 192 k-points, bands at 208 k-points): 81 s to 4.3 min each on 16 vCPUs (Intel Xeon), summing to 8.5 min.", "BoltzTraP2, band interpolation and Boltzmann transport, 4 runs (12 atoms, 7 bands): from 22 s to 49 s (both of those: 944 irreducible k-points) on 4 vCPUs, summing to 2.5 min.", "BoltzTraP2, band interpolation and search for valleys (12 atoms, 7 bands, 326 irreducible k-points): 11 s on 4 vCPUs (Intel Xeon).", "Together these used 4.5 vCPU-hours."]}}